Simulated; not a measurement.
{"formula": "Ac3Pa2N5S2", "space_group": "I4/mmm", "property": "spin–orbit splittings at the band edges", "method": {"name": "r²SCAN with spin–orbit coupling", "program": "dft", "known_error": "In our tests on 11 semiconductors with no atom heavier than tellurium, r²SCAN's split-off energies were typically 5% under the measured ones (in Carrier and Wei, arXiv:cond-mat/0403409), while its gaps are usually too narrow, and its spin splittings have had only one test against measurement (Sakano et al., arXiv:1205.3005)."}, "notes": ["The bands, and so the gap, were made self-consistent with spin–orbit coupling, with no atom moved.", "The crystal has an inversion, which with time reversal keeps every level twofold, so no band's spins are split.", "Coordinates of k are in the reciprocal axes of the conventional cell.", "The remaining notes are on the crystal's structure and ground state.", "Few compounds of Pa have been made, so a missing competing phase is likelier than usual.", "The gap in r²SCAN is typically 20 to 30% too narrow, by our tests.", "With spin–orbit coupling a gap in r²SCAN is usually too narrow, so it needn't be nearer the real one than the gap without."], "structure": {"cell": {"a": 4.415, "c": 24.79}, "sites": [["Ac", "2a", 0, 0, 0], ["Ac", "4e", 0, 0, 0.1707], ["Pa", "4e", 0, 0, 0.4106], ["N", "2b", 0, 0, 0.5], ["N", "8g", 0, 0.5, 0.0977], ["S", "4e", 0, 0, 0.295]], "relaxed_in": "r²SCAN", "starting_structure": "a calculated one from the Alexandria database"}, "values": {"r²SCAN_gap_without_the_coupling_eV": 1.21, "r²SCAN_gap_with_the_coupling_eV": 0.73, "valence_top_at": "zone-boundary point k = (0, 0, 1)", "conduction_bottom_at": "zone-boundary point k = (0, 0, 1)", "valence_spin_splitting_meV": 0, "valence_spin_splitting_coefficient_α_eV_Å": 0, "conduction_spin_splitting_meV": 0, "conduction_spin_splitting_coefficient_α_eV_Å": 0}, "ground_state": {"method": "r²SCAN", "program": "dft", "energy_above_hull_meV_per_atom": 33, "magnetic_order": "none"}, "notes_on_the_results": {"notes": ["Without the coupling, neither edge is a threefold level that lies clear of the other bands, so no split-off energy is given."]}, "run_times": {"this_property": ["r²SCAN+SOC single point with band energies (12 atoms, 49 k-points, with a search for the band edges over many further k-points): 83 s on 16 vCPUs (AMD EPYC)."]}}